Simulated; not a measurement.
{"formula": "Ca2Ni3Rh", "space_group": "R-3m", "property": "magnetic moments under pressure", "method": {"name": "r²SCAN, from cells of slightly less and more volume with the shape and atoms relaxed, at 0 K", "program": "dft", "known_error": "In our tests of r²SCAN on three strongly magnetic metals, the net moment's fall with pressure was within 12% of the measured one in two of them, but three times too small in YFe₂, and in 29 crystals whose d ln m/d ln V was 1 or more, another meta-GGA found no magnetic order in half, and typically differed by a factor of two in the rest."}, "caution": "The crystal's structure or ground state is in some doubt; see the notes after the results.", "values": {"log_moment_slope_with_log_volume": 10.3, "hydrostatic_bulk_modulus_GPa": 110}, "structure": {"cell": {"a": 5.046, "c": 12.751}, "sites": [["Ca", "6c", 0, 0, 0.3755], ["Ni", "9d", 0.5, 0, 0.5], ["Rh", "3a", 0, 0, 0]], "relaxed_in": "r²SCAN", "starting_structure": "a calculated one from the Alexandria database"}, "ground_state": {"method": "r²SCAN", "program": "dft", "energy_above_hull_meV_per_atom": 0, "magnetic_order": "ferromagnetic", "kind_of_order_is_decided_in_this_method": false}, "notes_on_the_results": {"notes": ["With 2% less and more volume (steps of 0.02 in ln V), and the shape and atoms relaxed, in the same magnetic order, the pressure changes by +2.30 and −2.10 GPa, which is a bulk modulus of 110 GPa. Each 1% of volume changes a by 0.36% and c by 0.28%.", "The integral of the spin density's size, which is 0.10 μB per atom, changes by −20.65% when squeezed and by +20.73% when stretched, so d ln m/d ln V is 10.35. The net moment changes by −0.075 and +0.076 μB per formula unit.", "The remaining notes are on the crystal's structure and ground state.", "DFT often gives a metal weak moments that the real one lacks, so this one's may not be real."]}, "run_times": {"this_property": ["r²SCAN relaxation in a fixed cell, 5 runs (6 atoms, 1,024 k-points, spin-polarised): from 7 s (1 step) to 39 s (3 steps) on 16 vCPUs, summing to 2.2 min."]}}